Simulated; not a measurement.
{"formula": "HfTi2Ni3PdAs4", "space_group": "Pm", "property": "orbital make-up of the electronic states", "method": {"name": "r²SCAN, with Löwdin's projections of the states", "program": "our DFT code", "known_error": "In our tests on 61 crystals, our DFT code and VASP agreed within 0.05 eV on a centre and 1 point on a share nine times in ten, but another choice of orbitals often changes a share by 10 to 60% of itself, and typically moves a centre by 0.1 eV, or by 0.3 for an early metal's d and 0.7 for a metal's p."}, "notes": ["Our DFT code projects the states on free atoms' orbitals, made orthogonal by Löwdin's method, and our own script averages over energy, so counts and shares are approximate.", "A shell's centre is the mean energy of the middle 80% of its filled states, over all its element's atoms, and its marks are the means around their 10% and 90% points. Its count includes its share of the bonds, so a formally empty shell has one too.", "Energies are from the Fermi level, and states are counted down to −12 eV, or −17 for Hf 5d, Ti 3d, As 4s and As 4p. A shell may have gaps between its marks, so its centre is a mean and needn't be a level. Weight in a distant band can pull a mark far out, and the centre too.", "Densities of states are of both spins, and are converged to about 5%, except beside narrow peaks and in dips. Those at the Fermi level are averaged over about 0.1 eV, so beside a steep edge they take in its tail.", "The rest of the states lies in shells that aren't named, such as most elements' outer s, or in no orbital, as between the atoms. Most metals' empty p shells aren't projected on, so their neighbours' counts and shares take in part of that weight.", "These states are calculated without spin–orbit coupling, which would split Hf 5d."], "values": {"filled_shells": {"Hf 5d": {"electrons_per_atom": 3.2, "centre_eV": -3.37, "lower_mark_eV": null, "upper_mark_eV": -0.8}, "Ti 3d": {"electrons_per_atom": 2.9, "centre_eV": -2.33, "lower_mark_eV": -6.2, "upper_mark_eV": -0.6}, "Ni 3d": {"electrons_per_atom": 8.9, "centre_eV": -2.3, "lower_mark_eV": -4.1, "upper_mark_eV": -1.0}, "Pd 4d": {"electrons_per_atom": 9.2, "centre_eV": -3.87, "lower_mark_eV": -5.8, "upper_mark_eV": -1.7}, "As 4s": {"electrons_per_atom": 1.6, "centre_eV": -12.27, "lower_mark_eV": -13.2, "upper_mark_eV": -8.1}, "As 4p": {"electrons_per_atom": 3.8, "centre_eV": -4.44, "lower_mark_eV": -6.6, "upper_mark_eV": -1.4}}, "states_at_the_fermi_level_per_eV_per_atom": 0.15, "mean_states_per_eV_per_atom_in_ranges_from_the_fermi_level": {"−1.5 to 0 eV": 0.65, "−0.3 to 0 eV": 0.18, "0 to 0.3 eV": 0.52, "0 to 1.5 eV": 0.71}, "shares_at_the_fermi_level_percent": {"Ti 3d": 42, "Ni 3d": 26, "As 4p": 14, "Hf 5d": 9, "Pd 4d": 4, "As 4s": 1, "the rest": 5}, "states_at_the_fermi_level_per_eV_per_atom_of_its_element": {"Hf 5d": 0.15, "Ti 3d": 0.34, "Ni 3d": 0.14, "Pd 4d": 0.058, "As 4s": 0.003, "As 4p": 0.057}}, "structure": {"cell": {"a": 6.35, "b": 3.72, "c": 7.229, "beta": 90.71}, "sites": [["Hf", "1a", 0, 0, 0], ["Ti", "1a", 0.4905, 0, 0.1279], ["Ti", "1b", 0.9292, 0.5, 0.6198], ["Ni", "1a", 0.0878, 0, 0.3714], ["Ni", "1b", 0.3027, 0.5, 0.875], ["Ni", "1b", 0.8438, 0.5, 0.2546], ["Pd", "1a", 0.5992, 0, 0.737], ["As", "1a", 0.2108, 0, 0.6772], ["As", "1a", 0.7079, 0, 0.4161], ["As", "1b", 0.2258, 0.5, 0.2107], ["As", "1b", 0.6977, 0.5, 0.9482]], "relaxed_in": "r²SCAN", "starting_structure": "a calculated one from the Open Quantum Materials Database"}, "ground_state": {"method": "r²SCAN", "program": "our DFT code", "energy_above_hull_meV_per_atom": 24, "magnetic_order": "none"}, "notes_on_the_results": {"notes": ["Part of Hf 5d lies far down, among the s bands, which pull its lower mark down to −8.9 eV, so that isn't given as a value.", "Within 1.5 eV of the Fermi level the density of states, per eV and atom and averaged over about 0.1 eV, is highest (1.09) at −0.65 eV. Within 1.5 eV of the Fermi level it is lowest (0.14) at −0.05 eV."]}, "run_times": {"this_property": ["Our DFT code, r²SCAN single point with density of states (11 atoms, 300 k-points, 1,782-point k-mesh for the density of states): 2.0 min on 16 vCPUs (AMD EPYC)."]}}